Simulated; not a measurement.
{"formula": "CaGeSeO6", "space_group": "P-31c", "property": "orbital make-up of the electronic states", "method": {"name": "r²SCAN, with Löwdin's projections of the states", "program": "our DFT code", "known_error": "In our tests on 61 crystals, our DFT code and VASP agreed within 0.05 eV on a centre and 1 point on a share nine times in ten, but another choice of orbitals often changes a share by 10 to 60% of itself, and typically moves a centre by 0.1 eV, or by 0.3 for an early metal's d and 0.7 for a metal's p."}, "notes": ["Our DFT code projects the states on free atoms' orbitals, made orthogonal by Löwdin's method, and our own script averages over energy, so counts and shares are approximate.", "A shell's centre is the mean energy of the middle 80% of its filled states, over all its element's atoms, and its marks are the means around their 10% and 90% points. Its count includes its share of the bonds, so a formally empty shell has one too.", "What a shell has below the lowest energy that is counted, as in the 2s bands of N, O and F, is left out, so its count can be short.", "Energies are from the valence-band top, and states are counted down to −12 eV, or −17 for Ge 4s. A shell may have gaps between its marks, so its centre is a mean and needn't be a level. Weight in a distant band can pull a mark far out, and the centre too.", "The shares of the highest filled and the lowest empty state are means over any states that are degenerate with them. Those within 0.3 eV can differ, since a flatter band nearby can outweigh that state.", "The empty d shell of Ca is projected on for the shares, and not for the counts.", "The d shell of Ca is wide enough to take in part of the neighbours' states, so its weight in the filled states can be too high.", "These states are calculated without spin–orbit coupling, which would split Se 4p.", "The remaining notes are on the crystal's structure and ground state.", "The gap in r²SCAN is typically 20 to 30% too narrow, by our tests."], "caution": "Some of these results are doubtful; see the notes after them.", "structure": {"cell": {"a": 4.873, "c": 10.151}, "sites": [["Ca", "2b", 0, 0, 0], ["Ge", "2c", "1/3", "2/3", 0.25], ["Se", "2d", "2/3", "1/3", 0.25], ["O", "12i", 0.0133, 0.3826, 0.6485]], "relaxed_in": "r²SCAN", "starting_structure": "a calculated one from the Alexandria database"}, "values": {"filled_shells": {"Ge 4s": {"electrons_per_atom": 0.6, "centre_eV": -7.37, "lower_mark_eV": -11.3, "upper_mark_eV": -5.8}, "Ge 4p": {"electrons_per_atom": 1.0, "centre_eV": -4.31, "lower_mark_eV": -7.3, "upper_mark_eV": -2.1}, "Se 4p": {"electrons_per_atom": 1.4, "centre_eV": -5.9, "lower_mark_eV": -6.7, "upper_mark_eV": -4.4}, "O 2p": {"electrons_per_atom": 5.0, "centre_eV": -2.19, "lower_mark_eV": -6.1, "upper_mark_eV": -0.2}}, "shares_within_0.3_eV_of_the_valence_band_top_percent": {"O 2p": 97, "Ca 3d": 1, "the rest": 1}, "shares_within_0.3_eV_of_the_conduction_band_bottom_percent": {"O 2p": 45, "Ge 4s": 4, "the rest": 51}, "shares_of_the_highest_filled_state_percent": {"O 2p": 98, "the rest": 1}, "shares_of_the_lowest_empty_state_percent": {"O 2p": 39, "Ge 4s": 4, "the rest": 56}}, "ground_state": {"method": "r²SCAN", "program": "our DFT code", "energy_above_hull_meV_per_atom": 83, "magnetic_order": "none"}, "notes_on_the_results": {"notes": ["The rest of the states lies in shells that aren't named, such as most elements' outer s, or in no orbital, as between the atoms. At the conduction-band bottom it is so large that the named shells are a poor description. Most metals' empty p shells aren't projected on, so their neighbours' counts and shares take in part of that weight."]}, "run_times": {"this_property": ["Our DFT code, r²SCAN single point with density of states, 2 runs (18 atoms, 108 k-points, 1,014-point k-mesh for the density of states): 15 to 17 s each on 16 vCPUs (AMD EPYC).", "Of these, the runs added for the analysis of the shells (methods run: r²SCAN) used 4.0 vCPU-minutes.", "Of these, the runs added for the analysis of the band edges (methods run: r²SCAN) used 4.5 vCPU-minutes.", "A calculation may also rest on runs that weren't added for it."]}}